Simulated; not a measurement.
{"formula": "Cu3AsO6", "space_group": "C2/c", "property": "band gap", "method": {"name": "HSE06, without phonons or spin–orbit coupling", "program": "dft", "known_error": "In our tests on nine magnetic oxides of copper, HSE06's gap was always wider than the measured one, by 1.4 eV on average."}, "notes": ["HSE06 can hold up moments and open a false gap in a compound of more than divalent copper that is really a metal.", "The remaining notes are on the crystal's structure and ground state.", "r²SCAN can choose the wrong magnetic order, or give one to a crystal that really has none."], "structure": {"cell": {"a": 8.428, "b": 8.403, "c": 5.736, "beta": 92.85}, "sites": [["Cu", "4e", 0, 0.5668, 0.25], ["Cu", "8f", 0.1302, 0.1316, 0.4177], ["As", "4c", 0.25, 0.25, 0], ["O", "8f", 0.1028, 0.1019, 0.0818], ["O", "8f", 0.1159, 0.4129, 0.0527], ["O", "8f", 0.1708, 0.2661, 0.6909]], "relaxed_in": "r²SCAN", "starting_structure": "a calculated one from the Alexandria database"}, "values": {"band_gap_eV": 1.45, "gap_type": "direct", "valence_top_at": "Γ", "conduction_bottom_at": "Γ", "least_direct_gap_eV": 1.45}, "ground_state": {"method": "r²SCAN", "program": "dft", "energy_above_hull_meV_per_atom": 74, "band_gap_eV": 0.24, "magnetic_order": "antiferromagnetic"}, "notes_on_the_results": {"notes": ["The remaining notes are on the crystal's structure and ground state.", "The crystal's relaxation began in space group R-3 with 20 atoms in the primitive cell, and didn't keep that symmetry."]}, "run_times": {"this_property": ["HSE06 single point with band energies (20 atoms, 36 k-points, bands at 8 k-points, spin-polarised): 2.2 min on 16 vCPUs (Intel Xeon).", "PBEsol+U single point (20 atoms, 18 k-points, spin-polarised): 15 s on 4 vCPUs (Intel Xeon).", "PBEsol+U single point, 5 runs (20 atoms, 18 k-points, spin-polarised): 9 to 12 s each on 16 vCPUs (Intel Xeon), summing to 50 s.", "PBEsol+U search for the lowest filling of the orbitals (20 atoms, 18 k-points, spin-polarised, light settings): 44 s on 4 vCPUs (Intel Xeon).", "HSE06 single point with band energies (20 atoms, 36 k-points, bands at 8 k-points, spin-polarised): 7.3 min on 16 vCPUs (Intel Xeon).", "Together these used 2.8 vCPU-hours."]}}